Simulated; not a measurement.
{"formula": "CePdAl", "space_group": "P-62m", "property": "magnetic moments under pressure", "method": {"name": "r²SCAN, from cells of slightly less and more volume with the shape and atoms relaxed, at 0 K", "program": "dft", "known_error": "In our tests of r²SCAN on three strongly magnetic metals, the net moment's fall with pressure was within 12% of the measured one in two of them, but three times too small in YFe₂, and in 29 crystals whose d ln m/d ln V was 1 or more, another meta-GGA found no magnetic order in half, and typically differed by a factor of two in the rest."}, "notes": ["The remaining notes are on the crystal's structure and ground state.", "r²SCAN leaves the 4f electron of trivalent Ce at the Fermi level, which can make an insulator a metal. A partly filled 4f shell has several states in r²SCAN, and a calculation can end in one that is up to 0.1 eV per atom above the lowest.", "r²SCAN can give a metal moments that are too large, or that the real one lacks, and can choose the wrong order."], "caution": "Some of these results are doubtful; see the notes after them.", "structure": {"cell": {"a": 7.194, "c": 4.233}, "sites": [["Ce", "3f", 0.4229, 0, 0], ["Pd", "1a", 0, 0, 0], ["Pd", "2d", "1/3", "2/3", 0.5], ["Al", "3g", 0.7737, 0, 0.5]], "relaxed_in": "r²SCAN", "starting_structure": "a measured one from the Crystallography Open Database"}, "values": {"log_moment_slope_with_log_volume": null, "hydrostatic_bulk_modulus_GPa": null}, "ground_state": {"method": "r²SCAN", "program": "dft", "energy_above_hull_meV_per_atom": 0, "magnetic_order": "ferromagnetic", "kind_of_order_is_decided_in_this_method": false}, "notes_on_the_results": {"notes": ["Under pressure the energy jumps in a strained cell, as it does where the electrons end in another state, so no slope is given.", "Its elastic constants didn't settle whether the structure is mechanically stable, and these results are for it with its symmetry kept.", "The remaining notes are on the crystal's structure and ground state.", "One structure of this formula that might lie lower, CePdAl (from the Materials Project, space group Pmmn, with 42 atoms in its primitive cell), went uncalculated, so the energy above the hull may be too low.", "The magnetic order is undecided, since the lowest states are too close to rank with confidence."]}, "run_times": {"this_property": ["r²SCAN relaxation in a fixed cell, 4 runs (9 atoms, 588 k-points, spin-polarised): from 2.3 min (3 steps) to 7.3 min (4 steps) on 16 vCPUs (AMD EPYC), summing to 16 min.", "r²SCAN relaxation in a fixed cell, with its SCF unconverged (9 atoms, 588 k-points, spin-polarised): 2.6 min on 16 vCPUs (AMD EPYC).", "Together these used 5.1 vCPU-hours."]}}